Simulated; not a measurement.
{"formula": "ZnInCrSe4", "space_group": "Imma", "property": "band gap", "method": {"name": "HSE06, without phonons or spin–orbit coupling", "program": "dft", "known_error": "In our tests on 44 magnetic insulators of 3d metals, HSE06 missed the measured gap, mostly an edge of absorption, by 0.7 eV on average, and was usually too wide."}, "notes": ["Whether the gap is direct is judged in the zone of the magnetic cell, which is twice as large as the crystal's primitive cell and folds its bands.", "HSE06 can open a false gap in a magnetic chalcogenide, pnictide or intermetallic compound of V, Cr, Fe, Co or Ni that is really a metal, or make a real gap far too wide: in one of our tests three times the measured one.", "HSE06 with spin–orbit coupling isn't set up here for magnets.", "Spin–orbit coupling, which is left out, may change this gap.", "The remaining notes are on the crystal's structure and ground state.", "r²SCAN can choose the wrong magnetic order, or give one to a crystal that really has none."], "structure": {"cell": {"a": 7.636, "b": 7.681, "c": 10.932}, "sites": [["Zn", "4e", 0, 0.25, 0.6231], ["In", "4a", 0, 0, 0], ["Cr", "4c", 0.25, 0.25, 0.25], ["Se", "8h", 0, 0.0223, 0.2505], ["Se", "8i", 0.2474, 0.25, 0.0161]], "relaxed_in": "r²SCAN", "starting_structure": "a calculated one from the Alexandria database"}, "values": {"band_gap_eV": 1.63, "gap_type": "indirect", "least_direct_gap_eV": 1.74, "band_gap_with_spin_orbit_eV": null}, "ground_state": {"method": "r²SCAN", "program": "dft", "energy_above_hull_meV_per_atom": 43, "band_gap_eV": 1.06, "magnetic_order": "antiferromagnetic"}, "run_times": {"this_property": ["HSE06 single point with band energies (28 atoms, 18 k-points, bands at 9 k-points, spin-polarised): 68 s on 32 vCPUs (AMD EPYC)."]}}